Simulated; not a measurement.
{"formula": "Ba4OSe2S", "space_group": "Imma", "property": "band gap under pressure", "method": {"name": "r²SCAN+rVV10, from cells of slightly less and more volume with the shape and atoms relaxed, at 0 K", "program": "dft", "known_error": "In our tests of r²SCAN on nine mostly stiff crystals without moments, the gap's dE/d ln V was on average 1.0 eV from the measured one and its dE/dP 7 meV per GPa, though a soft crystal's error per GPa can be many times that."}, "notes": ["The remaining notes are on the crystal's structure and ground state.", "The gap in r²SCAN+rVV10 is typically 20 to 30% too narrow, by our tests."], "values": {"gap_slope_with_pressure_meV_per_GPa": -50.0, "gap_slope_with_log_volume_eV": 2.3, "least_direct_gap_slope_with_log_volume_eV": 2.3, "hydrostatic_bulk_modulus_GPa": 46.0}, "structure": {"cell": {"a": 8.932, "b": 8.907, "c": 12.536}, "sites": [["Ba", "8h", 0, 0.0202, 0.2527], ["Ba", "8i", 0.2446, 0.25, 0.4786], ["O", "4c", 0.25, 0.25, 0.25], ["Se", "4a", 0, 0, 0], ["Se", "4d", 0.25, 0.25, 0.75], ["S", "4b", 0, 0, 0.5]], "relaxed_in": "r²SCAN+rVV10", "starting_structure": "a calculated one from the Alexandria database"}, "ground_state": {"method": "r²SCAN+rVV10", "program": "dft", "energy_above_hull_meV_per_atom": 115, "band_gap_eV": 2.01, "magnetic_order": "none"}, "notes_on_the_results": {"notes": ["With 2% less and more volume (steps of 0.02 in ln V), and the shape and atoms relaxed, the pressure changes by +0.96 and −0.88 GPa, which is a bulk modulus of 46.0 GPa. Each 1% of volume changes a by 0.39%, b by 0.33% and c by 0.28%.", "The r²SCAN+rVV10 gap changes by −47 meV when squeezed and by +45 meV when stretched, so dE/d ln V is 2.30 eV and dE/dP is −50.0 meV per GPa.", "The gap stays direct, so the least direct gap has nearly the same slope."]}, "run_times": {"this_property": ["r²SCAN+rVV10 relaxation in a fixed cell, 8 runs (16 atoms, 72 k-points): from 8 s (1 step) to 27 s (4 steps) on 16 vCPUs, summing to 2.5 min.", "r²SCAN+rVV10 single point with band energies, 3 runs (16 atoms, 3×3×3 k-mesh, bands at 24 k-points): 6 to 16 s each on 16 vCPUs, summing to 34 s.", "Together these used 49 vCPU-minutes."]}}